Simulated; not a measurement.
{"formula": "Cu2BeSnS4", "space_group": "I-42m", "property": "Seebeck coefficient against doping and temperature", "of": {"carriers": "holes"}, "method": {"name": "Boltzmann equation at a constant relaxation time, on r²SCAN's bands with spin–orbit coupling", "program": "The DFT code and BoltzTraP2 26.3.1", "known_error": "In our tests on 18 doped crystals with gaps under 1 eV in r²SCAN, it missed 76 measured coefficients by 24 μV/K in the median, and nine in ten by under 100."}, "notes": ["BoltzTraP2 interpolated the bands from 152 k-points that symmetry leaves distinct, and misses further points near the edges by about 1 meV.", "The undoped values hang on the gap, and the coefficient above all on the assumption that electrons and holes have the same relaxation time. At 300 K they hold only for a perfect crystal, since a real one's defects can outnumber so few carriers.", "Each mass is that of one parabolic band with as many holes and the same conductivity or Seebeck coefficient. Those are of the holes alone, and count the undoped crystal's own among them.", "The values without an axis are for grains of all orientations side by side.", "While one sign of carrier conducts, the coefficient depends on how the relaxation time changes with energy, and not on its length. The second set of values has scattering in proportion to the density of states, which in doped crystals missed measurements by more, nearly always falling short, and sometimes had the wrong sign.", "Doping only moves the Fermi level in the static crystal's bands, which is crude at 10²¹ per cm³. Phonon drag and polarons are left out, and whether the crystal can be so doped or so heated isn't calculated.", "The remaining notes are on the crystal's structure and ground state.", "r²SCAN puts Cu's and Ag's filled d levels too high, so such a compound's gap is typically 0.6 to 1.1 eV too narrow, and can close."], "caution": "Some of these results are doubtful; see the notes after them.", "values": {"net_doping_per_cm3": [1e+18, 1e+19, 1e+20, 1e+21], "seebeck_coefficient_microvolt_per_K": {"300 K": [540, 346, 166, 60], "600 K": [-54, 386, 263, 121], "900 K": [-118, -2, 302, 169]}, "seebeck_coefficient_with_scattering_by_density_of_states_microvolt_per_K": {"300 K": [423, 253, 106, 9], "600 K": [-288, -43, 171, 36], "900 K": [-189, -196, 41, 69]}, "seebeck_coefficient_by_axis_microvolt_per_K": {"a": {"300 K": [541, 347, 168, 61], "600 K": [-106, 374, 266, 125], "900 K": [-162, -53, 299, 175]}, "c": {"300 K": [537, 342, 162, 58], "600 K": [137, 412, 257, 112], "900 K": [99, 204, 310, 154]}}, "conductivity_over_relaxation_time_1e18_per_ohm_m_s": {"300 K": [0.035, 0.34, 3.3, 25], "600 K": [0.16, 0.32, 2.8, 23], "900 K": [1.1, 0.97, 2.5, 20]}, "conductivity_over_relaxation_time_by_axis_1e18_per_ohm_m_s": {"a": {"300 K": [0.035, 0.35, 3.4, 26], "600 K": [0.19, 0.34, 3.0, 24], "900 K": [1.3, 1.2, 2.7, 22]}, "c": {"300 K": [0.033, 0.33, 3.1, 22], "600 K": [0.1, 0.28, 2.6, 20], "900 K": [0.53, 0.57, 2.1, 17]}}, "undoped_seebeck_coefficient_microvolt_per_K": {"300 K": -319, "600 K": -170, "900 K": -129}, "undoped_seebeck_coefficient_with_scattering_by_density_of_states_microvolt_per_K": {"300 K": -555, "600 K": -277, "900 K": -188}, "undoped_seebeck_coefficient_by_axis_microvolt_per_K": {"a": {"300 K": -365, "600 K": -212, "900 K": -172}, "c": {"300 K": -147, "600 K": 7, "900 K": 86}}, "undoped_conductivity_over_relaxation_time_1e18_per_ohm_m_s": {"300 K": 0.0024, "600 K": 0.18, "900 K": 1.1}, "undoped_conductivity_over_relaxation_time_by_axis_1e18_per_ohm_m_s": {"a": {"300 K": 0.0029, "600 K": 0.22, "900 K": 1.3}, "c": {"300 K": 0.0015, "600 K": 0.1, "900 K": 0.53}}, "undoped_carriers_of_each_sign_per_cm3": {"300 K": 1.4e+16, "600 K": 1.5e+18, "900 K": 1.2e+19}, "fermi_level_below_the_valence_band_top_eV": {"300 K": [-0.09, -0.02, 0.05, 0.21], "600 K": [-0.21, -0.13, 0.0, 0.18], "900 K": [-0.24, -0.22, -0.08, 0.14]}, "conductivity_mass_in_electron_masses": {"300 K": [0.82, 0.82, 0.85, 1.1], "600 K": [0.96, 0.96, 0.99, 1.2], "900 K": [1.2, 1.2, 1.2, 1.4]}, "seebeck_mass_in_electron_masses": {"300 K": [1.4, 1.5, 1.5, 2.0], "600 K": [1.7, 1.7, 1.8, 2.3], "900 K": [2.1, 2.1, 2.1, 2.4]}, "highest_power_factor_over_relaxation_time_1e10_W_per_m_K2_s": {"300 K": 9.5, "600 K": 34, "900 K": 58}, "doping_at_that_power_factor_per_cm3": {"300 K": 2e+20, "600 K": 1e+21, "900 K": 1e+21}, "seebeck_coefficient_at_that_power_factor_microvolt_per_K": {"300 K": 133, "600 K": 121, "900 K": 169}, "gap_of_these_bands_eV": 0.33}, "structure": {"cell": {"a": 5.23, "c": 10.712}, "sites": [["Cu", "4d", 0, 0.5, 0.25], ["Be", "2a", 0, 0, 0], ["Sn", "2b", 0, 0, 0.5], ["S", "8i", 0.2243, 0.2243, 0.1255]], "relaxed_in": "r²SCAN", "starting_structure": "a calculated one, made by putting other elements into a structure from the Materials Project or the Crystallography Open Database and relaxing it with the learned potential PET-OMat"}, "ground_state": {"method": "r²SCAN", "program": "dft", "energy_above_hull_meV_per_atom": 26, "magnetic_order": "none"}, "notes_on_the_results": {"notes": ["The undoped crystal's own electrons and holes change the coefficient by 10 μV/K or more up to 10¹⁹ per cm³ at 600 K and up to 10²⁰ at 900 K, and the second set's often at heavier doping and lower temperature too. Those values, of which some even have their sign reversed, hang on the gap, and on giving electrons and holes the same relaxation time. r²SCAN usually makes a gap too narrow. HSE06 gives these bands a gap of 1.16 eV.", "The bands have a gap of 0.33 eV, against a gap of 0.34 eV without spin–orbit coupling.", "Within 0.3 eV of their top, the valence bands have maxima at Γ (one valley) and at Γ (one valley, 0.04 eV lower).", "The highest power factor is sought among the dopings of 10¹⁷ to 10²¹ per cm³ that give the coefficient the carriers' own sign, and leave the Fermi level within 0.5 eV of the gap. At 600 and 900 K it is still rising at one of those limits."]}, "run_times": {"this_property": ["r²SCAN+SOC single point with band energies, 3 runs (8 atoms, 147 k-points): from 12 s (bands at 30 k-points) to 27 s (bands at 41 k-points) on 16 vCPUs (AMD EPYC), summing to 64 s.", "r²SCAN+SOC single point with band energies (8 atoms, 147 k-points, bands at 7 k-points): 25 s on 4 vCPUs (AMD EPYC).", "BoltzTraP2, band interpolation and Boltzmann transport (8 atoms, 10 bands, 152 irreducible k-points): 15 s on 4 vCPUs (AMD EPYC).", "BoltzTraP2, band interpolation and search for valleys (8 atoms, 10 bands, 152 irreducible k-points): 13 s on 4 vCPUs (AMD EPYC).", "Together these used 21 vCPU-minutes."]}}